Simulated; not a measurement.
{"material": "amorphous C₈₄H₁₆ at 2.822 g/cm³", "family": "covalent amorphous films", "design": {"base": "C", "second": "H", "second_percent": 16, "third": null, "third_percent": 0, "fourth": null, "fourth_percent": 0, "packing": 90}, "nominal_atomic_percent": {"C": 84.0, "H": 16.0}, "method": "One cell of this glass, which learned potentials quenched from the melt and DFT then relaxed. One cell's values scatter about the glass's. Springs hindered gas molecules from forming while it was hot, and where there is Si they also hinder any O from bonding to C or H. The density is an input. So fast a quench leaves far more dangling bonds than a real film has, and the composition may really crystallise or unmix. VASP then calculated the cells in r²SCAN+rVV10 at one k-point, without spin. A cell counts as relaxed if no force is over 0.15 eV/Å. A learned potential proposes how the ions follow a strain or a field, and directions in which it slides are pinned. That can leave one cell's modulus a fifth too high. The moduli are Voigt's averages, an upper bound. Neighbours are counted within 0.4 Å of the sum of their covalent radii but not across four-membered rings, and their means are over the atoms other than hydrogen. The mean bond length averages each kind of bond's median, and leaves out bonds to hydrogen. The formation energy is from the elements' crystals and molecules, whose runs had their own cutoff and k-meshes, with no correction. The electrons' responses are plain r²SCAN's. The spectrum is of independent electrons on a finer mesh, with the empty bands raised by HSE06's shift. The index is at 633 nm, from ε∞ in a finite field, with that spectrum's dispersion. A defect's absorption can pull a cell's index below √ε∞.", "check_against_measurements": {"summary": "Against measurements on deposited films, at their measured densities, this method's mean error, and its root-mean-square error in a change, were: Young's modulus 15% high and 31% (9 cases, and 4 with no value); index 31% high and 76% (10 cases, and 7 with no value); dielectric constant κ 4% low and 23% (13 cases, and 1 with no value). Over amorphous materials of all sorts, they were 1% high and 2% for 50 bond lengths, and 1% high and 13% for 53 coordination numbers. The index did no better than predicting no change. No formation energy or thermal conductivity was compared.", "properties": {"Young's modulus": {"bar": "missed, with an error in a change of 31%, against a bar of 22% and 143% for predicting no change", "least_change_taken_as_resolved": "37%"}, "dielectric constant κ": {"bar": "missed, with an error in a change of 23%, against a bar of 15% and 40% for predicting no change", "least_change_taken_as_resolved": "27%"}, "mean bond length": {"bar": "missed, with an error in a change of 2.7% among films, against a bar of 2% and 22% for predicting no change", "least_change_taken_as_resolved": "4%"}, "mean coordination number": {"bar": "missed, with an error in a change of 13% (15% among films), against a bar of 10% and 69% for predicting no change", "least_change_taken_as_resolved": "17%"}}, "failed": {"refractive index": "an error in a change of 76%, against a bar of 3.5% and 18% for predicting no change"}}, "atoms_in_the_cell": {"C": 95, "H": 18}, "density_g_per_cm3": 2.822, "youngs_modulus_gpa": 528.386, "mean_coordination": 3.558, "mean_bond_length_angstrom": 1.497, "formation_energy_ev_per_atom": 0.463, "pressure_gpa": 19.528, "bulk_modulus_gpa": 326.195, "shear_modulus_gpa": 214.787, "hse06_gap_between_levels_at_gamma_ev": 0.418, "failures": ["It gave no response to a field. Its gap in r²SCAN is under 0.25 eV, which is too narrow for a finite field."], "structure_from_the_learned_potential": {"cubic_cell_side_angstrom": 8.803, "positions_angstrom": {"C": [[4.565, 2.334, 2.064], [3.973, 2.032, 4.417], [1.733, 7.029, 1.526], [4.321, 6.619, 4.375], [8.325, 4.036, 6.858], [1.977, 7.398, 7.943], [6.945, 2.064, 8.485], [5.567, 2.092, 6.377], [7.646, 6.275, 2.72], [4.128, 0.588, 0.284], [2.389, 2.638, 0.975], [0.229, 2.601, 1.743], [0.346, 1.449, 0.88], [0.047, 8.401, 5.413], [4.942, 1.411, 0.947], [1.7, 0.011, 3.166], [6.51, 5.399, 5.15], [4.316, 4.153, 0.472], [8.73, 0.711, 7.609], [5.068, 7.556, 5.268], [5.777, 7.622, 8.348], [3.613, 0.536, 4.508], [8.48, 6.158, 3.794], [2.124, 8.539, 6.989], [6.34, 1.476, 0.726], [8.134, 7.993, 0.887], [1.986, 7.307, 2.944], [8.225, 8.175, 8.217], [6.338, 2.548, 3.93], [6.75, 8.706, 6.381], [4.215, 2.539, 5.841], [0.807, 4.036, 8.773], [3.895, 8.693, 3.122], [6.951, 3.966, 6.997], [6.91, 0.011, 4.007], [1.625, 2.476, 7.065], [8.396, 0.403, 1.673], [3.267, 3.316, 0.006], [3.577, 7.234, 3.131], [6.08, 4.83, 6.336], [4.783, 4.752, 7.04], [3.565, 8.539, 6.899], [1.2, 5.321, 8.679], [2.116, 0.358, 4.586], [2.146, 7.81, 0.488], [5.425, 0.62, 6.654], [6.292, 2.805, 7.486], [0.35, 3.14, 7.734], [1.749, 1.32, 0.34], [7.924, 5.544, 4.995], [6.639, 2.259, 5.291], [2.946, 2.85, 3.686], [5.764, 6.205, 0.212], [6.213, 5.711, 2.693], [7.261, 5.81, 0.349], [4.875, 5.103, 8.394], [5.446, 6.512, 1.703], [2.823, 0.621, 2.33], [1.57, 6.098, 7.579], [1.541, 8.186, 5.58], [1.242, 6.32, 3.842], [4.311, 8.756, 5.708], [7.075, 3.48, 3.079], [5.142, 1.99, 3.407], [2.739, 0.305, 0.844], [1.196, 3.54, 1.305], [6.964, 7.721, 7.448], [5.008, 3.729, 1.655], [3.234, 6.124, 5.31], [3.042, 2.2, 2.293], [7.851, 6.763, 1.36], [8.394, 1.934, 8.398], [3.673, 3.88, 6.464], [4.028, 6.45, 1.95], [6.347, 8.153, 5.034], [8.341, 8.755, 4.051], [6.094, 4.282, 2.295], [1.398, 5.564, 6.179], [0.011, 5.014, 5.994], [7.906, 1.868, 5.472], [1.466, 1.029, 7.614], [6.356, 1.063, 3.201], [1.405, 4.733, 2.087], [7.145, 1.307, 1.959], [5.471, 5.593, 4.07], [2.752, 4.688, 5.52], [1.81, 6.674, 5.212], [0.272, 0.206, 2.978], [1.36, 5.777, 1.2], [1.657, 4.927, 3.403], [8.108, 0.643, 6.261], [7.834, 2.602, 2.244], [2.853, 3.253, 7.527], [2.404, 4.022, 4.2], [4.638, 8.677, 7.884]], "H": [[7.322, 4.784, 0.704], [7.801, 5.828, 8.23], [8.634, 2.167, 4.73], [3.668, 5.442, 2.106], [3.568, 1.846, 6.384], [3.54, 6.388, 6.323], [1.671, 1.324, 4.806], [7.74, 4.113, 3.635], [6.102, 8.219, 0.39], [5.751, 7.542, 1.854], [1.536, 2.57, 5.99], [4.886, 8.791, 2.754], [7.164, 6.765, 6.982], [3.599, 6.776, 1.028], [4.941, 4.637, 4.038], [0.136, 7.437, 7.896], [5.219, 6.972, 6.172], [8.385, 7.46, 5.682]]}}, "structure_relaxed_by_dft": {"cubic_cell_side_angstrom": 8.803, "positions_angstrom": {"C": [[4.548, 2.344, 2.069], [3.973, 2.025, 4.411], [1.738, 7.026, 1.517], [4.306, 6.61, 4.379], [8.342, 4.035, 6.862], [1.986, 7.387, 7.939], [6.931, 2.088, 8.482], [5.589, 2.097, 6.344], [7.635, 6.277, 2.732], [4.125, 0.598, 0.29], [2.384, 2.637, 0.968], [0.223, 2.603, 1.758], [0.337, 1.459, 0.876], [0.049, 8.393, 5.419], [4.931, 1.427, 0.952], [1.691, 0.006, 3.167], [6.514, 5.393, 5.158], [4.269, 4.202, 0.502], [8.735, 0.703, 7.611], [5.066, 7.546, 5.263], [5.779, 7.638, 8.349], [3.615, 0.531, 4.502], [8.479, 6.159, 3.799], [2.13, 8.528, 6.984], [6.331, 1.495, 0.712], [8.128, 7.993, 0.894], [1.971, 7.304, 2.945], [8.222, 8.167, 8.217], [6.354, 2.534, 3.927], [6.775, 8.694, 6.362], [4.219, 2.53, 5.837], [0.784, 4.031, 8.773], [3.886, 8.689, 3.127], [6.978, 3.986, 7.015], [6.898, 8.78, 3.97], [1.625, 2.471, 7.058], [8.387, 0.408, 1.674], [3.254, 3.328, 0.006], [3.569, 7.232, 3.14], [6.097, 4.847, 6.367], [4.818, 4.701, 7.071], [3.576, 8.556, 6.89], [1.226, 5.301, 8.664], [2.116, 0.357, 4.588], [2.14, 7.808, 0.484], [5.45, 0.627, 6.628], [6.264, 2.84, 7.477], [0.361, 3.123, 7.727], [1.75, 1.325, 0.338], [7.925, 5.542, 5.002], [6.667, 2.267, 5.282], [2.929, 2.835, 3.69], [5.76, 6.218, 0.232], [6.204, 5.719, 2.706], [7.255, 5.811, 0.364], [4.857, 5.126, 8.432], [5.448, 6.542, 1.723], [2.813, 0.613, 2.329], [1.586, 6.093, 7.568], [1.546, 8.179, 5.574], [1.237, 6.324, 3.841], [4.329, 8.769, 5.705], [7.047, 3.487, 3.062], [5.145, 1.988, 3.408], [2.731, 0.31, 0.839], [1.198, 3.537, 1.306], [6.965, 7.717, 7.449], [4.962, 3.752, 1.672], [3.234, 6.123, 5.321], [3.033, 2.189, 2.292], [7.836, 6.769, 1.368], [8.39, 1.93, 8.389], [3.682, 3.875, 6.453], [4.034, 6.464, 1.966], [6.356, 8.132, 5.029], [8.331, 8.767, 4.059], [6.06, 4.292, 2.305], [1.399, 5.565, 6.172], [0.021, 5.024, 6.005], [7.936, 1.88, 5.47], [1.477, 1.023, 7.613], [6.344, 1.036, 3.186], [1.419, 4.727, 2.087], [7.14, 1.294, 1.949], [5.471, 5.581, 4.077], [2.762, 4.683, 5.518], [1.811, 6.673, 5.208], [0.266, 0.228, 2.984], [1.387, 5.765, 1.183], [1.66, 4.923, 3.408], [8.12, 0.645, 6.264], [7.811, 2.604, 2.228], [2.854, 3.256, 7.524], [2.411, 4.023, 4.198], [4.65, 8.698, 7.884]], "H": [[7.338, 4.775, 0.703], [7.786, 5.831, 8.239], [8.663, 2.152, 4.713], [3.689, 5.456, 2.131], [3.575, 1.832, 6.372], [3.547, 6.376, 6.34], [1.67, 1.324, 4.813], [7.741, 4.107, 3.602], [6.097, 8.244, 0.386], [5.759, 7.571, 1.877], [1.538, 2.564, 5.979], [4.874, 8.794, 2.749], [7.158, 6.753, 6.996], [3.619, 6.775, 1.032], [4.949, 4.616, 4.049], [0.123, 7.419, 7.902], [5.218, 6.953, 6.164], [8.402, 7.45, 5.705]]}}, "run_times": ["melt and quenches on learned NEPs in LAMMPS, and an anneal on PET-MAD-S 1.6, 6 runs (112 to 113 atoms): 6,217 to 6,350 s each on 4 vCPUs (AMD EPYC).", "r²SCAN+rVV10 relaxation in VASP, 6 runs (112 to 113 atoms): 211 to 1,004 s each on 16 vCPUs (AMD EPYC, Intel Xeon).", "r²SCAN response to a field in VASP, with no result, 3 runs: 38 to 84 s each on 16 vCPUs (AMD EPYC, Intel Xeon).", "r²SCAN+rVV10 elastic constants in VASP, 6 runs (112 to 113 atoms): 419 to 752 s each on 16 vCPUs (AMD EPYC, Intel Xeon).", "HSE06 levels in VASP, 4 runs (112 to 113 atoms): 74 to 413 s each on 16 vCPUs (AMD EPYC, Intel Xeon).", "r²SCAN optical spectrum in VASP, 4 runs (112 to 113 atoms): 388 to 453 s each on 16 vCPUs (AMD EPYC).", "r²SCAN response to a field in VASP (113 atoms): 604 s on 16 vCPUs (Intel Xeon).", "r²SCAN+rVV10 force constants in VASP (113 atoms): 878 s on 16 vCPUs (Intel Xeon)."]}